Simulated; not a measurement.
{"series": "Sharp joins with CoAl(110)", "what_changes": "the other conductor, and with it the match of the lattices", "about": "These values are gathered from the members' own records, and the series may have further members that aren't given here. A pair of members is compared in the methods that have both. The methods disagree on it if two put it in opposite orders, each by more than any stated margin, and it's otherwise too close to tell if one is within that margin. Signs are counted likewise. A percentage is null where the mean size is within the margin. Agreement between methods doesn't show that they're right.", "quantities": [{"quantity": "the specific resistance at 300 K, in fΩ m²", "methods_and_checks": [{"for": ["Cu(111)", "Al(111)", "Al-terminated CuAl2(110)", "Al3Sc(111)", "C54 TiSi2(001)", "Ir(111)", "IrAl(110)", "Mo(110)", "MoSi2(110)", "NiAl(110)", "NiSi(010)", "Rh(111)", "RhAl(110)", "Ru(0001)", "RuAl(110)", "Si-terminated CoSi2(111)", "Si-terminated NiSi2(111)", "W(110)", "WSi2(110)"], "about": "Landauer transmission at zero bias between perfect leads, by plane-wave DFT, with every method on one structure. The value is 1/G − (1/G₁ + 1/G₂)/2, where G₁ and G₂ are the ballistic conductances of the two leads alone. This method missed its lab check. On sharp joins of 27 pairs of elemental metals, the main method differed from the resistances measured in cold, mostly sputtered multilayers by a factor of 1.8 on average, with 16 too high, and several off by over threefold. A magnet counted by a quarter of the sum of its two spins' resistances. Without the 4 pairs that mix most in those samples the mean factor was 1.6. Where two pairs' measurements differ by over 75%, it ordered them rightly 83% of the time. Through a layer of h-BN it was many orders of magnitude under the one measurement, whose transferred sheet may not have been in clean contact. We found no usable measurement for a conducting liner, a residue or a compound's join."}, {"for": ["Co(0001)"], "about": "Landauer transmission at zero bias between perfect leads, by plane-wave DFT, with every method on one structure. The value is 1/G − (1/G₁ + 1/G₂)/2, where G₁ and G₂ are the ballistic conductances of the two leads alone. In a magnet each spin's resistance is found alone, and the two are combined in parallel. This method missed its lab check. On sharp joins of 27 pairs of elemental metals, the main method differed from the resistances measured in cold, mostly sputtered multilayers by a factor of 1.8 on average, with 16 too high, and several off by over threefold. A magnet counted by a quarter of the sum of its two spins' resistances. Without the 4 pairs that mix most in those samples the mean factor was 1.6. Where two pairs' measurements differ by over 75%, it ordered them rightly 83% of the time. Through a layer of h-BN it was many orders of magnitude under the one measurement, whose transferred sheet may not have been in clean contact. We found no usable measurement for a conducting liner, a residue or a compound's join."}], "members": [{"member": "Cu(111)"}, {"member": "Al(111)"}, {"member": "Al-terminated CuAl2(110)"}, {"member": "Al3Sc(111)"}, {"member": "C54 TiSi2(001)"}, {"member": "Co(0001)"}, {"member": "Ir(111)"}, {"member": "IrAl(110)"}, {"member": "Mo(110)"}, {"member": "MoSi2(110)"}, {"member": "NiAl(110)"}, {"member": "NiSi(010)"}, {"member": "Rh(111)"}, {"member": "RhAl(110)"}, {"member": "Ru(0001)"}, {"member": "RuAl(110)"}, {"member": "Si-terminated CoSi2(111)"}, {"member": "Si-terminated NiSi2(111)"}, {"member": "W(110)"}, {"member": "WSi2(110)"}]}, {"quantity": "the work of adhesion (the least, where several interfaces were parted), in J/m²", "methods_and_checks": ["Plane-wave DFT, at 0 K, with the other methods as single points. Works of adhesion missed our lab check, on 12 similar pairs, nearly all with Cu. Clean cells at 0 K differed from the measurements, most of which were made hot, by 99% of their size on average (10 too high)."], "members": [{"member": "Cu(111)"}, {"member": "Al(111)"}, {"member": "Al-terminated CuAl2(110)"}, {"member": "Al3Sc(111)"}, {"member": "C54 TiSi2(001)"}, {"member": "Co(0001)"}, {"member": "Ir(111)"}, {"member": "IrAl(110)"}, {"member": "Mo(110)"}, {"member": "MoSi2(110)"}, {"member": "NiAl(110)"}, {"member": "NiSi(010)"}, {"member": "Rh(111)"}, {"member": "RhAl(110)"}, {"member": "Ru(0001)"}, {"member": "RuAl(110)"}, {"member": "Si-terminated CoSi2(111)"}, {"member": "Si-terminated NiSi2(111)"}, {"member": "W(110)"}, {"member": "WSi2(110)"}]}]}